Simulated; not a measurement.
{"formula": "RbKAg2Br4", "space_group": "I222", "property": "refractive index and optical absorption", "method": {"name": "r²SCAN+rVV10 by independent particles, moved to HSE06's gap, without excitons, local fields, phonons or spin–orbit coupling", "program": "dft", "known_error": "In our tests on 54 crystals with direct gaps over 1.2 eV, it missed the refractive index measured below the gap by 3% on average, while Abbe numbers were about a quarter too high, and absorption near the edge was often only half the measured."}, "notes": ["The onsets share the error of HSE06's gap. In our tests on 80 compounds of Cu or Ag, HSE06 missed the measured gap by 0.35 eV on average, and was usually too narrow.", "Coordinates of k are in the reciprocal axes of the conventional cell.", "The remaining notes are on the crystal's structure and ground state.", "r²SCAN+rVV10 puts Cu's and Ag's filled d levels too high, so such a compound's gap is typically 1 to 2 eV too narrow, and can close."], "values": {"refractive_index_at_long_wavelengths": 1.88, "electronic_permittivity": 3.54, "refractive_index_at_589_nm": 1.95, "refractive_index_at_589_nm_by_polarisation": {"along a": 1.99, "along b": 1.99, "along c": 1.87}, "birefringence_at_long_wavelengths": 0.114, "birefringence_at_589_nm": 0.126, "abbe_number": 16, "onset_of_direct_absorption_at_1_per_μm_eV": 3.39, "onset_above_band_gap_eV": 0.81, "onset_of_direct_absorption_at_10_per_μm_eV": 4.02, "direct_absorption_at_589_nm_per_μm": 0, "efficiency_of_an_ideal_solar_cell_0.5_μm_thick_by_direct_absorption_percent": 1.3}, "structure": {"cell": {"a": 7.835, "b": 7.932, "c": 8.106}, "sites": [["Rb", "2a", 0, 0, 0], ["K", "2c", 0, 0, 0.5], ["Ag", "4j", 0, 0.5, 0.1836], ["Br", "8k", 0.2306, 0.282, 0.779]], "relaxed_in": "r²SCAN+rVV10", "starting_structure": "a calculated one from the Alexandria database"}, "ground_state": {"method": "r²SCAN+rVV10", "program": "dft", "energy_above_hull_meV_per_atom": 48, "magnetic_order": "none"}, "notes_on_the_results": {"notes": ["Every transition is moved up by 0.75 eV, which makes the least direct gap 3.37 eV, as in HSE06. The band gap in HSE06 is 2.58 eV, and without phonons nothing is absorbed between the two.", "The transition across r²SCAN+rVV10's least direct gap, at a point near k = (0, 0, 0.33), is weak: its Kane energy 2|p|²/m is 0.39 eV, as a mean over polarisations (0.00 along a, 0.00 along b and 1.2 along c). The first transition at that point whose mean Kane energy is 1 eV or more lies 1.51 eV higher.", "The polarisations' onsets lie close together: their spread, from where one reaches 1 per μm to where all do, is 0.05 eV.", "Up to 10 eV, the mean ε₂, smoothed by 0.1 eV, has peaks of 2.4 at 4.8 eV, 2.8 at 6.4 eV, 3.7 at 8.6 eV and 3.7 at 9.2 eV.", "Sunlight (AM1.5G) offers 5.3 mA/cm² above the band gap of 2.58 eV, of which a film 500 nm thick on a mirror, with no reflection at its front, absorbs 0.6 by direct transitions. With only the radiative loss of a perfect absorber with that gap, a film's efficiency would be 1.3%. With so indirect a gap a real film also absorbs with a phonon's help, as silicon does, and could be far more efficient."]}, "run_times": {"this_property": ["HSE06 single point with band energies (8 atoms, 32 k-points, bands at 1 k-point): 19 s on 16 vCPUs (Intel Xeon).", "r²SCAN+rVV10 single point with independent-particle optics (8 atoms, 4×4×4 k-mesh, 87 bands, k·p interpolation between the k-points): 65 s on 4 vCPUs (Intel Xeon).", "r²SCAN+rVV10 single point with independent-particle optics (8 atoms, 4×4×4 k-mesh, 1 k-point for the optics, 19 empty bands): 32 s on 4 vCPUs (Intel Xeon).", "Together these used 12 vCPU-minutes."]}}